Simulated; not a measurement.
{"step": "Ti(NH)I4* → TiI4* + NH*", "face": "TiN(100)", "about": "Part of a network of reactions for the thermal atomic layer deposition of TiN on itself. The slab was cut from the crystal at rev-vdW-DF2's lattice (a = 4.230 Å), and is 6.4 Å thick, with its lowest 50% of atoms held and N and Ti outermost. In rev-vdW-DF2 it had the lowest surface energy of 6 endings with the film's own formula, of 6 low-index faces that aren't polar, each in its smallest cell. In rev-vdW-DF2's tests of this slab with Cl, CO and an adatom, a finer k-mesh than the energies' moved an energy of adsorption by up to 0.03 eV (1.4%), a wider cell (where the site was the same) by 0.010 eV (0.5%), and more held layers by 0.12 eV (6.2%), where the percentages are of those energies' mean size. Its low work function can bring the program's warning of density in the vacuum, but 7.5 Å more vacuum moved the energies of NH₃, NH₂ and Br by under 0.001 eV (0.1% of their binding). Vibrations are taken on a rigid slab, so by the reduced mass the stretch of a bond to one of its N, other than H's, can be a quarter or more too low.", "method": "Plane-wave PAW DFT in our DFT code. rev-vdW-DF2 made the structures and vibrations, from starts that learned potentials proposed, and r²SCAN+rVV10, optB88-vdW and RPBE are single points on those structures. optB88-vdW is close kin to rev-vdW-DF2, so their agreement shows little, and RPBE has no dispersion, so it binds large fragments too weakly. A star marks what is adsorbed. Each fragment is alone in its cell on a clean face, where a film that grows is crowded and rough. Energies are electronic, with no zero-point energy unless they say so. The slab is Ti48N48, with its lowest 48 atoms held, in a cell of 1.07 nm² by 25 Å, with a dipole correction. Its k-mesh is 2×2 shifted for structures and 3×3 for energies, which are extrapolated from a Gaussian smearing of 0.2 eV. Each energy had a search for lower electronic states. rev-vdW-DF2's also tested for a magnet, and the other methods have spin only where it found one. Wavenumbers are with the slab held still, so by the reduced mass the stretch of a bond to one of its atoms is too low, by up to about half where that atom is much the lighter. Reactants and products are each at their lowest found, and apart, from runs that aren't among those timed here. For a metal complex that any cycle doses, a whole silane, H2, O2, O3 and N2O, that is only among the forms in which it lands from the gas. Atoms count as bonded within 1.22 times the sum of their covalent radii plus 0.1 Å, and hollows of different stacking aren't told apart.", "search": "The learned potential PET-MAD began 18 scans and 40 guesses with the bonds half made, and refined the lowest, which it also tried at 24 other places. Another learned potential climbed from 32 copies of the lowest tops. DFT tried 3 of the lowest paths, and a lower one may exist. Moves between sites and conformers are taken to be faster than the step. One calculator jumped between all these structures, which is the likely cause of any warning on its trajectory's energy.", "known_errors": ["Against 15 barriers of small molecules on Ru, Rh, Ir and NiAl, derived from measurements (three are those of functionals that match molecular beams, one of them RPBE), the mean absolute error was 0.41 eV (46% of the mean size) in rev-vdW-DF2, 0.50 (55%) in r²SCAN+rVV10, 0.35 (39%) in optB88-vdW and 0.16 (18%) in RPBE. On average rev-vdW-DF2 put the 7 from the gas 0.56 eV (77%) too low, the 5 splittings on the surface 0.29 eV (31%) too low and the 3 recombinations 0.28 eV (22%) too high. In rev-vdW-DF2, 29 differences between them of over 0.2 eV (0.87 on average) were 58% off, and 86% had the right sign. So rev-vdW-DF2 missed our pass mark (0.2 eV and 25%, with differences under 50% off and 85% right in sign). RPBE met it. Trends between faces are barely tested. No measured case had a halogen, a precursor or a large ligand, or was on Mo or a silicide.", "In all 26 whole reactions that were checked against tabulated enthalpies (of metal halides, carbonyls and RuO₄), all four methods put the way from the gaseous precursor to the film too far uphill, by a mean 1.6 to 1.9 eV a molecule (47% to 57% of the mean size). Their spread doesn't show this error, and how it's shared among the steps is unknown.", "A random 162 steps were searched again on PET-MAD alone, about three times as hard and from another seed. In rev-vdW-DF2 its top was over 0.1 eV lower (about 14% of a typical barrier) in 24, and that much higher in 11. Only 10 of the lower ones were converged saddles that lead to the products, and those were at most 0.5 eV lower.", "As a test of the program alone, VASP made r²SCAN+rVV10 single points on the same structures for 1099 steps of smaller fragments without spin. Its barriers differed from our DFT code's by a mean 0.004 eV (0.6% of their mean size), and by at most 0.03."], "outcome": "The top is a saddle that was converged on DFT's forces, with a negative curvature along its mode. DFT relaxations from its two sides gave the structures before and after it. Those could stop at 0.05 eV/Å, so either may be a shelf and no true minimum.", "top_above_the_reactants_eV": {"rev-vdW-DF2": 2.09, "r²SCAN+rVV10": 2.23, "optB88-vdW": 2.09, "RPBE": 2.19, "range": "0.14 eV, 7% of their mean size (0.14 eV without RPBE)"}, "reaction_energy_eV": {"rev-vdW-DF2": 2.3, "r²SCAN+rVV10": 2.13, "optB88-vdW": 2.16, "RPBE": 1.47, "range": "0.83 eV, 41% of their mean size (0.17 eV without RPBE)", "signs": "agree"}, "rates": {"about": "By transition-state theory, at kT/h over the highest in free energy of the top and the two sides, with no tunnelling, diffusion or count of equivalent paths. Where two fragments meet, a constant is per site, and is to be multiplied by both coverages. The adsorbate's atoms vibrate harmonically on a rigid slab, with imaginary modes and those under 50 cm⁻¹ raised to that, which understates the entropy of what is loosely bound.", "°C": [200, 300, 400], "forward": {"rev-vdW-DF2_zero_point_change_to_the_top_eV": -0.01, "rev-vdW-DF2_prefactor_over_the_top_at_300_°C_per_s": "1.1e+12", "log10_rate_constant_per_s": {"rev-vdW-DF2": [-10.1, -6.2, -3.5], "r²SCAN+rVV10": [-11.6, -7.5, -4.6], "optB88-vdW": [-10.1, -6.2, -3.5], "RPBE": [-11.1, -7.1, -4.2], "range": [1.5, 1.3, 1.1], "range_without_RPBE": [1.5, 1.3, 1.1]}}, "backward": {"rev-vdW-DF2_zero_point_change_to_the_top_eV": 0.01, "rev-vdW-DF2_prefactor_over_the_top_at_300_°C_per_s": "7.3e+10", "log10_rate_constant_per_s": {"rev-vdW-DF2": [13.0, 12.6, 12.3], "r²SCAN+rVV10": [9.7, 9.8, 10.0], "optB88-vdW": [11.6, 11.4, 11.3], "RPBE": [3.2, 4.5, 5.4], "range": [9.8, 8.1, 6.9], "range_without_RPBE": [3.3, 2.8, 2.3]}}}, "in_rev-vdW-DF2": {"apart": {"Ti(NH)I4*": "Ti to 1 N and 3 Ti; I to 1 Ti (×3); N to 1 Ti", "TiI4*": "I to 1 Ti (×3)", "NH*": "N to 1 Ti"}, "along_the_path": {"before": {"eV_against_the_top_on_the_structures_mesh": -2.13, "parting_Ti1–N6_Å": 1.84, "bonded": "Ti to 1 N and 3 Ti; I to 1 Ti (×3); N to 1 Ti"}, "top": {"eV_against_the_top_on_the_structures_mesh": 0.0, "parting_Ti1–N6_Å": 3.28, "bonded": "Ti to 1 N and 4 Ti; I to 1 Ti (×3); N to 2 Ti"}, "after": {"eV_against_the_top_on_the_structures_mesh": -1.37, "parting_Ti1–N6_Å": 5.08, "bonded": "Ti to 1 N and 4 Ti; I to 1 Ti (×4); N to 1 Ti"}}, "at_the_top": {"bonds_to_the_slab_Å": {"Ti1–N(s)": [2.09], "Ti1–Ti(s)": [3.02, 3.15, 3.19, 3.24], "I3–Ti(s)": [2.83], "I4–Ti(s)": [2.86], "I5–Ti(s)": [2.8], "N6–Ti(s)": [2.0, 2.04]}, "own_bonds_Å": {"Ti1–I2": 2.7, "Ti1–I3": 2.77, "Ti1–I4": 2.77, "Ti1–I5": 2.84, "N6–H7": 1.03}, "bader_charge_e": -1.36, "bader_charges_e": {"Ti1": 1.49, "I2": -0.49, "I3": -0.49, "I4": -0.51, "I5": -0.51, "N6": -1.18, "H7": 0.32}, "work_function_eV": {"clean": 3.17, "with_it": 4.97}, "d_band_centre_of_the_bonded_atoms_when_clean_eV": 0.79, "largest_move_of_a_slab_atom_Å": 0.29, "wavenumbers_cm-1": "2 30 35 42 67 79 81 86 95 107 111 115 183 216 227 267 298 515 605 745 3265", "structure_Å": "Ti1 0.00 0.00 2.29; I2 -1.64 -0.15 4.43; I3 0.61 -2.66 2.74; I4 2.67 0.51 2.83; I5 -0.32 2.79 2.74; N6 -2.77 -1.60 1.58; H7 -3.42 -1.14 2.24; Ti(s) 0.58 -2.06 -0.02; Ti(s) -0.30 2.20 0.01; Ti(s) 2.24 0.51 0.00; Ti(s) -2.04 -0.41 0.10; N(s) 0.09 0.06 0.20; Ti(s) -3.54 -2.76 0.13"}}, "notes": ["TiI4* is taken as it lands from the gas, with no full bond from its Ti to the slab. A form with one may be much lower, and may be the one in which it lands on another face.", "In rev-vdW-DF2, optB88-vdW the top lies below the reactants or the products, so the barrier is only the rise to the higher of those."], "doubts": ["Some of these results are doubtful; see the notes after them."], "notes_on_the_results": {"doubts": ["On a rigid slab the saddle has no imaginary mode, so its lowest one is left out of the rates.", "The minimum just after the top lies 1.48 eV below the products apart, so the way back from there is that much higher."]}, "run_times": ["a search for a fragment's poses with the learned potential PET-MAD (103 atoms): 749 s on 16 vCPUs (Intel Xeon).", "a search for a step's saddles with the learned potential PET-MAD (103 atoms): 939 s on 16 vCPUs (Intel Xeon).", "rev-vdW-DF2 search for a saddle and its ends in our DFT code, with the learned potential PET-MAD choosing the steps (103 atoms): 867 s on 16 vCPUs (AMD EPYC).", "rev-vdW-DF2 relaxation of a slab in our DFT code (96 atoms): 72 s on 16 vCPUs (Intel Xeon).", "rev-vdW-DF2 single point on a slab in our DFT code, with a search for lower electronic states, 3 runs (96 to 103 atoms): 53 to 737 s each on 16 vCPUs (AMD EPYC, Intel Xeon).", "r²SCAN+rVV10 single point on a slab in our DFT code, with a search for lower electronic states, 2 runs (96 to 103 atoms): 141 to 169 s each on 16 vCPUs (AMD EPYC).", "optB88-vdW single point on a slab in our DFT code, with a search for lower electronic states, 2 runs (96 to 103 atoms): 53 to 77 s each on 16 vCPUs (AMD EPYC, Intel Xeon).", "RPBE single point on a slab in our DFT code, with a search for lower electronic states, 2 runs (96 to 103 atoms): 112 to 125 s each on 16 vCPUs (Intel Xeon).", "searches for saddles and their ends with a learned potential, and not DFT (103 atoms): 20 s on one shared H100.", "rev-vdW-DF2 force constants of an adsorbate by finite differences in our DFT code, 2 runs (103 atoms): 364 to 438 s each on 16 vCPUs (AMD EPYC, Intel Xeon)."]}